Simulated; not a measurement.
{"formula": "Ti5Mn4Ga", "space_group": "P4/mmm", "property": "Bader charges", "method": {"name": "r²SCAN, with Bader's analysis of the density", "program": "our DFT code", "known_error": "In our tests on over 100 crystals, our DFT code's and VASP's mean charges of an element differed by 0.01 e in the median, and by about 0.3 e at most, in perchlorates, where our DFT code's match a calculation with all the electrons."}, "notes": ["Sites are numbered by element in the order of the structure's list, and are given only where an element's atoms differ by 0.05 e or more.", "A Bader charge is not an oxidation state: in a salt it's usually smaller, and in an alloy it also counts how the atoms share the space.", "Our own script averages the atoms' charges, and gives any maximum of the density on a bond between two like atoms of a non-metal or metalloid to those atoms.", "Electrons between the atoms, as in an electride, count as an atom's unless the density has a maximum there.", "The remaining notes are on the crystal's structure and ground state.", "r²SCAN can give a metal moments that are too large, or that the real one lacks, and can choose the wrong order."], "caution": "The crystal's structure or ground state is in some doubt; see the notes after the results.", "values": {"mean_charges_e": {"Ti": 1.13, "Mn": -1.14, "Ga": -1.06}, "charges_of_unlike_sites_e": {"Ti1": 1.06, "Ti2": 1.15, "Ti3": 1.14, "Mn1": -1.05, "Mn2": -1.24}, "mean_basin_volumes_Å3": {"Ti": 10.5, "Mn": 17.1, "Ga": 18.9}}, "structure": {"cell": {"a": 3.04, "c": 15.146}, "sites": [["Ti", "1a", 0, 0, 0], ["Ti", "2g", 0, 0, 0.2037], ["Ti", "2g", 0, 0, 0.3896], ["Mn", "2h", 0.5, 0.5, 0.0989], ["Mn", "2h", 0.5, 0.5, 0.3011], ["Ga", "1d", 0.5, 0.5, 0.5]], "relaxed_in": "r²SCAN", "starting_structure": "a calculated one from the Alexandria database"}, "ground_state": {"method": "r²SCAN", "program": "our DFT code", "energy_above_hull_meV_per_atom": 9, "magnetic_order": "ferrimagnetic", "kind_of_order_is_decided_in_this_method": false}, "notes_on_the_results": {"notes": ["The remaining notes are on the crystal's structure and ground state.", "The magnetic order is undecided, since the lowest states are too close to rank with confidence."]}, "run_times": {"this_property": ["Our DFT code, r²SCAN single point with Bader charges (10 atoms, 676 k-points, spin-polarised): 37 s on 16 vCPUs (AMD EPYC)."]}}